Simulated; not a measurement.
{"material": "amorphous SiO₂/largely crystalline HfO₂ with an oxide layer of 75% C and 25% La", "family": "dipole layers between amorphous silica and largely crystalline hafnia", "design": {"dopant": "La", "codopant": "C", "share": 75}, "added_cations_1e14_per_cm2": {"C": 5.44, "La": 1.81}, "method": "Learned potentials made this structure. NEP89 quenched the two films, and PET-MAD relaxed them, and then, with every mass set to 25 u, melted the middle of the stack at 5000 K, held it at 3200 K for 4.5 ps, cooled it to 1400 K in 9 ps and then to 100 K, and relaxed it. r²SCAN at 500 eV (PAW, Γ point, dipole correction) then relaxed it for up to 12 steps, towards 0.12 eV/Å. Atoms tagged 0 stayed where the potentials put them, and those tagged 2 moved as one body. The undoped stacks' and crystalline oxides' values were calculated beforehand in the DFT code, with the same PAW files. A threshold shift is the vacuum step of a blank, which is the same stack with a layer of HfO₂, less this stack's. In trials with C alone, no chain of bonds joined the silica to the hafnia in 12 of 16 cells. The shift of such a cell is that of two separate faces with the oxide between them, and not of a bonded gate stack. About half of the carbon was free CO₂.", "check_against_measurements": "This method missed its check: for six elements, differences between mean shifts were 0.32 V off, where 0.25 was allowed and predicting no change gives 0.44. That supports a large change's direction, and not its size. The other quantities are unchecked.", "limits": "There is no silicon channel, gate metal or fixed charge, and the layer was put at the interface by hand. The potentials have no explicit long-range electrostatics. PET-MAD's energies favour large dipoles more than r²SCAN's do, so it probably exaggerates differences between layers. The slab's free faces can set its gap. The melt's height is fixed by an assumed volume for each oxide, which the added thickness mostly repeats.", "note": "This is one small glass. Its step scatters from glass to glass by 0.6 to 1.2 V, depending on the layer, so only the mean of many is a prediction. A state's shares are as the DFT code divides it among the atoms, and another division would give other shares.", "zero_of_the_shifts": "The blank only adds HfO₂ to HfO₂, which should shift nothing, yet its vacuum step lies 0.26 ± 0.05 V from that of the stack with no layer, for an unknown cause. So the zero of these shifts is unsure by about that much, and those from the blank were mostly more negative than the measured ones.", "r2SCAN": {"vacuum_step_hafnia_less_silica_eV": -0.626, "slab_gap_eV": 4.147, "highest_filled_state_shares": {"Si": 0.0, "O": 0.94, "Hf": 0.01, "La": 0.03, "C": 0.02}, "lowest_empty_state_shares": {"Si": 0.0, "O": 0.4, "Hf": 0.59, "La": 0.01, "C": 0.0}, "threshold_shift_V": -0.979, "largest_force_left_eV_per_angstrom": 0.416, "dopants": {"C": {"effective_coordination_number": 2.64, "oxygen_bond_angstrom": 1.244, "share_of_its_oxygens_on_Si": 0.0, "share_of_its_oxygens_on_Hf": 0.5}, "La": {"effective_coordination_number": 6.06, "oxygen_bond_angstrom": 2.465, "share_of_its_oxygens_on_Si": 0.0, "share_of_its_oxygens_on_Hf": 0.58}}, "Si_O_Si_bridges": 48, "oxygens_on_one_Si": 0, "O_O_bonds": 0}, "structure_from_the_learned_potentials": {"cell_angstrom": [10.5, 10.5, 30.0], "elements": "Si Si O O Si O O Si O Si Si Si O O O O Si Si O O O O Si O O O O O Si O Si O O O O O Si O Si O Si O O O O O O O O O Si O Si Si Si Si O Si O O O O O Si Si O O O O O O Si O Hf O Hf O O O O O O O O O Hf O Hf Hf O O O O O O Hf Hf O Hf Hf O O O O O O Hf Hf O Hf Hf Hf O O Hf O Hf O O Hf O Hf O O Hf Hf O Hf O O O O O O Hf O O O O Hf O Hf O O La O O O O O La O O O O C O O O O C C C C O O C", "tags": "01100001000110100010110101011010010101101011100000010111000111101101010122212111112121121221121211112112222111212221222222221211222111221122111111111111111111111111111", "positions_angstrom": [[4.136, 7.156, 6.254], [7.414, 10.042, 12.083], [7.779, 2.351, 10.957], [8.192, 3.64, 8.572], [0.783, 10.255, 5.906], [3.46, 0.611, 8.938], [5.888, 6.121, 8.472], [3.999, 6.384, 11.524], [10.328, 5.417, 7.851], [1.398, 2.364, 6.399], [1.23, 7.497, 5.825], [6.899, 7.166, 12.416], [8.612, 9.624, 11.063], [1.045, 3.868, 5.975], [2.625, 2.895, 10.008], [9.166, 0.664, 8.771], [3.33, 0.616, 7.33], [4.938, 7.411, 8.869], [5.333, 6.67, 12.477], [4.761, 0.127, 6.791], [5.895, 2.303, 12.709], [7.906, 6.085, 13.138], [5.347, 4.935, 7.45], [3.6, 0.988, 11.524], [4.253, 4.158, 8.36], [7.039, 8.719, 13.016], [7.31, 9.97, 7.007], [1.044, 6.245, 9.958], [9.034, 8.093, 10.679], [4.71, 5.647, 6.135], [8.646, 3.409, 10.079], [0.608, 2.029, 7.78], [0.932, 1.259, 5.27], [1.139, 0.725, 10.095], [3.703, 7.352, 7.813], [4.11, 4.872, 10.962], [5.804, 9.42, 7.075], [5.183, 2.55, 10.231], [8.906, 4.958, 12.49], [8.168, 1.87, 6.625], [0.012, 1.501, 9.187], [9.794, 10.191, 6.502], [7.965, 0.772, 13.06], [6.086, 0.115, 11.33], [2.446, 6.583, 12.104], [0.265, 6.257, 5.382], [1.03, 7.616, 7.454], [5.348, 8.243, 6.007], [2.071, 10.156, 6.924], [5.714, 8.797, 8.579], [7.937, 3.423, 6.999], [10.135, 2.792, 10.078], [8.584, 0.428, 7.249], [2.675, 1.271, 10.188], [4.049, 3.671, 9.878], [0.87, 6.451, 11.58], [6.418, 3.913, 6.822], [10.377, 4.962, 6.288], [2.784, 7.264, 5.397], [4.265, 7.434, 10.326], [10.309, 7.718, 11.66], [8.597, 4.8, 10.896], [8.452, 3.514, 13.187], [0.256, 6.779, 8.619], [5.179, 1.475, 11.464], [7.599, 7.319, 10.941], [2.973, 2.084, 6.701], [9.536, 7.736, 9.175], [0.846, 8.879, 5.055], [0.021, 5.335, 12.489], [8.918, 4.305, 6.044], [7.536, 2.305, 12.567], [3.603, 0.322, 24.881], [10.223, 7.32, 23.418], [6.089, 2.07, 23.118], [0.868, 3.527, 20.015], [6.087, 5.569, 23.125], [7.668, 4.013, 20.333], [7.753, 3.847, 17.354], [7.494, 1.945, 18.399], [1.908, 7.65, 17.728], [2.176, 4.136, 16.307], [0.838, 9.068, 23.125], [4.001, 3.778, 19.138], [0.836, 5.57, 23.131], [6.035, 0.24, 19.417], [9.995, 3.608, 21.364], [2.31, 2.071, 24.51], [8.853, 8.977, 20.829], [8.852, 3.819, 24.886], [8.812, 2.075, 22.922], [1.14, 2.342, 13.952], [7.653, 0.195, 20.64], [3.565, 2.077, 22.926], [4.562, 0.266, 21.274], [10.223, 3.82, 23.415], [3.845, 2.284, 20.662], [9.661, 6.923, 17.768], [0.625, 0.349, 19.414], [8.503, 2.189, 20.74], [6.088, 9.069, 23.122], [1.29, 0.528, 17.509], [2.445, 7.161, 20.472], [3.564, 9.068, 22.929], [3.601, 3.819, 24.884], [8.81, 5.569, 22.929], [2.309, 5.568, 24.514], [3.66, 8.832, 20.824], [0.91, 5.269, 19.158], [0.634, 7.193, 19.371], [2.309, 9.068, 24.513], [3.116, 10.461, 17.594], [8.852, 0.322, 24.876], [8.85, 7.32, 24.888], [7.558, 9.068, 24.51], [2.352, 9.673, 19.539], [10.226, 0.32, 23.409], [6.41, 3.818, 24.935], [3.56, 5.569, 22.928], [7.56, 2.071, 24.506], [3.6, 7.319, 24.883], [4.976, 0.32, 23.411], [6.413, 0.322, 24.936], [1.16, 3.818, 24.942], [3.678, 5.45, 20.45], [7.558, 5.568, 24.513], [5.094, 8.949, 19.481], [6.007, 3.539, 18.712], [1.163, 0.321, 24.936], [1.16, 7.322, 24.945], [6.41, 7.32, 24.938], [5.939, 2.167, 20.203], [1.966, 1.758, 20.087], [10.02, 9.122, 19.185], [4.972, 3.819, 23.41], [8.812, 9.066, 22.927], [7.997, 7.692, 16.477], [10.118, 0.247, 21.29], [0.838, 2.072, 23.122], [4.973, 7.318, 23.412], [4.93, 7.043, 21.307], [6.855, 5.681, 21.058], [5.079, 4.185, 21.389], [9.958, 2.086, 19.326], [8.187, 10.254, 15.989], [4.23, 1.045, 18.784], [4.085, 0.991, 16.112], [10.461, 0.485, 14.672], [3.843, 6.605, 18.167], [7.562, 7.437, 20.358], [6.248, 7.526, 18.058], [6.239, 1.13, 15.6], [10.021, 8.473, 16.158], [5.294, 2.725, 16.851], [3.821, 8.518, 17.041], [3.071, 4.736, 15.888], [6.879, 9.828, 17.817], [2.472, 3.988, 21.14], [3.96, 5.35, 15.457], [5.906, 5.529, 19.275], [5.234, 1.627, 16.187], [3.163, 7.551, 17.656], [0.548, 1.426, 14.324], [8.085, 2.622, 17.383], [10.207, 7.458, 21.208], [8.834, 2.016, 16.59], [9.289, 7.672, 16.796]]}, "structure_after_r2SCAN": {"cell_angstrom": [10.5, 10.5, 30.0], "elements": "Si Si O O Si O O Si O Si Si Si O O O O Si Si O O O O Si O O O O O Si O Si O O O O O Si O Si O Si O O O O O O O O O Si O Si Si Si Si O Si O O O O O Si Si O O O O O O Si O Hf O Hf O O O O O O O O O Hf O Hf Hf O O O O O O Hf Hf O Hf Hf O O O O O O Hf Hf O Hf Hf Hf O O Hf O Hf O O Hf O Hf O O Hf Hf O Hf O O O O O O Hf O O O O Hf O Hf O O La O O O O O La O O O O C O O O O C C C C O O C", "tags": "01100001000110100010110101011010010101101011100000010111000111101101010122212111112121121221121211112112222111212221222222221211222111221122111111111111111111111111111", "positions_angstrom": [[4.136, 7.156, 6.254], [7.404, 10.048, 12.035], [7.768, 2.384, 10.926], [8.192, 3.64, 8.572], [0.783, 10.255, 5.906], [3.46, 0.611, 8.938], [5.888, 6.121, 8.472], [3.991, 6.396, 11.522], [10.328, 5.417, 7.851], [1.398, 2.364, 6.399], [1.23, 7.497, 5.825], [6.899, 7.172, 12.384], [8.589, 9.618, 11.003], [1.045, 3.868, 5.975], [2.617, 2.895, 9.992], [9.166, 0.664, 8.771], [3.33, 0.616, 7.33], [4.938, 7.411, 8.869], [5.334, 6.667, 12.462], [4.761, 0.127, 6.791], [5.903, 2.306, 12.698], [7.913, 6.102, 13.097], [5.347, 4.935, 7.45], [3.59, 1.003, 11.527], [4.253, 4.158, 8.36], [7.033, 8.725, 12.951], [7.31, 9.97, 7.007], [1.051, 6.261, 9.954], [9.016, 8.085, 10.651], [4.71, 5.647, 6.135], [8.664, 3.428, 10.076], [0.608, 2.029, 7.78], [0.932, 1.259, 5.27], [1.139, 0.721, 10.09], [3.703, 7.352, 7.813], [4.085, 4.886, 10.952], [5.804, 9.42, 7.075], [5.168, 2.562, 10.237], [8.921, 4.975, 12.473], [8.168, 1.87, 6.625], [0.012, 1.499, 9.189], [9.794, 10.191, 6.502], [7.986, 0.776, 12.976], [6.073, 0.129, 11.291], [2.445, 6.618, 12.09], [0.265, 6.257, 5.382], [1.03, 7.616, 7.454], [5.348, 8.243, 6.007], [2.071, 10.156, 6.924], [5.714, 8.797, 8.579], [7.937, 3.423, 6.999], [10.144, 2.794, 10.072], [8.584, 0.428, 7.249], [2.671, 1.275, 10.188], [4.037, 3.678, 9.881], [0.867, 6.47, 11.579], [6.418, 3.913, 6.822], [10.377, 4.962, 6.288], [2.784, 7.264, 5.397], [4.27, 7.438, 10.32], [10.29, 7.722, 11.634], [8.638, 4.83, 10.868], [8.45, 3.535, 13.137], [0.256, 6.779, 8.619], [5.171, 1.481, 11.468], [7.579, 7.308, 10.896], [2.973, 2.084, 6.701], [9.528, 7.729, 9.148], [0.846, 8.879, 5.055], [0.033, 5.35, 12.482], [8.918, 4.305, 6.044], [7.544, 2.314, 12.543], [3.433, -0.106, 24.26], [10.052, 6.892, 22.796], [5.919, 1.643, 22.496], [0.66, 3.166, 19.287], [5.916, 5.142, 22.503], [7.512, 3.542, 19.736], [7.42, 3.689, 16.597], [7.415, 1.664, 17.446], [1.923, 7.424, 17.142], [1.344, 2.898, 16.881], [0.667, 8.641, 22.504], [3.836, 3.325, 18.442], [0.665, 5.143, 22.509], [5.735, -0.256, 18.961], [9.871, 3.144, 20.728], [2.14, 1.643, 23.888], [8.616, 8.583, 20.198], [8.681, 3.391, 24.264], [8.642, 1.648, 22.3], [1.114, 2.187, 13.656], [7.409, -0.18, 20.133], [3.395, 1.65, 22.304], [4.424, -0.214, 20.669], [10.052, 3.392, 22.793], [3.633, 1.875, 19.981], [9.604, 6.627, 17.071], [0.432, -0.038, 18.839], [8.379, 1.738, 20.171], [5.917, 8.642, 22.501], [1.184, -0.058, 16.964], [2.296, 6.66, 19.829], [3.393, 8.64, 22.307], [3.43, 3.392, 24.262], [8.639, 5.141, 22.308], [2.138, 5.141, 23.893], [3.421, 8.324, 20.247], [0.558, 4.987, 18.567], [0.492, 6.913, 18.756], [2.138, 8.641, 23.891], [2.948, 9.719, 17.114], [8.681, -0.105, 24.254], [8.68, 6.892, 24.266], [7.387, 8.641, 23.889], [1.993, 9.152, 19.134], [10.055, -0.107, 22.787], [6.24, 3.391, 24.314], [3.39, 5.141, 22.306], [7.389, 1.643, 23.884], [3.43, 6.891, 24.261], [4.805, -0.107, 22.79], [6.242, -0.106, 24.314], [0.99, 3.391, 24.32], [3.57, 5.027, 19.746], [7.387, 5.141, 23.891], [4.614, 8.517, 18.658], [5.815, 3.099, 17.972], [0.992, -0.107, 24.314], [0.99, 6.894, 24.324], [6.239, 6.893, 24.316], [5.759, 1.727, 19.414], [1.754, 1.364, 19.504], [9.747, 8.777, 18.551], [4.802, 3.392, 22.789], [8.641, 8.638, 22.306], [7.883, 7.402, 15.872], [9.889, -0.134, 20.676], [0.667, 1.644, 22.501], [4.802, 6.89, 22.79], [4.763, 6.642, 20.668], [6.701, 5.199, 20.439], [4.907, 3.737, 20.75], [9.74, 1.655, 18.662], [8.184, 10.131, 15.83], [3.934, 0.522, 18.226], [3.88, 0.29, 15.612], [10.525, 0.212, 14.223], [3.655, 5.994, 17.466], [7.363, 7.006, 19.751], [6.135, 7.09, 17.441], [6.042, 0.456, 15.165], [9.841, 8.359, 15.65], [5.016, 2.126, 16.227], [3.87, 7.838, 16.224], [2.075, 3.503, 16.199], [6.858, 9.347, 17.563], [2.295, 3.615, 20.376], [2.767, 4.088, 15.491], [5.733, 5.085, 18.664], [5.0, 0.968, 15.67], [3.134, 7.024, 16.94], [0.567, 1.208, 13.953], [7.91, 2.505, 16.533], [10.044, 7.129, 20.57], [8.723, 2.054, 15.698], [9.153, 7.444, 16.198]]}, "run_times": ["melt and quench of 2 cells with the learned potential PET-MAD, 64 runs (167 atoms): 2,798 to 6,594 s each on 4 vCPUs (AMD EPYC, Intel Xeon).", "r²SCAN relaxation, 121 runs (167 atoms): 194 to 1,022 s each on 16 vCPUs (AMD EPYC, Intel Xeon).", "HSE06 single point, 4 runs (167 atoms): 457 to 934 s each on 16 vCPUs (AMD EPYC, Intel Xeon)."]}